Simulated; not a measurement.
{"material": "amorphous SiO₂/largely crystalline HfO₂ with an oxide layer of 75% Ba and 25% Ge", "family": "dipole layers between amorphous silica and largely crystalline hafnia", "design": {"dopant": "Ba", "codopant": "Ge", "share": 25}, "added_cations_1e14_per_cm2": {"Ba": 5.44, "Ge": 1.81}, "method": "Learned potentials made this structure. NEP89 quenched the two films, and PET-MAD relaxed them, and then, with every mass set to 25 u, melted the middle of the stack at 5000 K, held it at 3200 K for 4.5 ps, cooled it to 1400 K in 9 ps and then to 100 K, and relaxed it. r²SCAN at 500 eV (PAW, Γ point, dipole correction) then relaxed it for up to 12 steps, towards 0.12 eV/Å. Atoms tagged 0 stayed where the potentials put them, and those tagged 2 moved as one body. The undoped stacks' and crystalline oxides' values were calculated beforehand in the DFT code, with the same PAW files. A threshold shift is the vacuum step of a blank, which is the same stack with a layer of HfO₂, less this stack's.", "check_against_measurements": "This method missed its check: for six elements, differences between mean shifts were 0.32 V off, where 0.25 was allowed and predicting no change gives 0.44. That supports a large change's direction, and not its size. The other quantities are unchecked. No measured shift was compared for Ba. No measured shift was compared for Ge.", "limits": "There is no silicon channel, gate metal or fixed charge, and the layer was put at the interface by hand. The potentials have no explicit long-range electrostatics. PET-MAD's energies favour large dipoles more than r²SCAN's do, so it probably exaggerates differences between layers. The slab's free faces can set its gap. The melt's height is fixed by an assumed volume for each oxide, which the added thickness mostly repeats.", "note": "This is one small glass. Its step scatters from glass to glass by 0.6 to 1.2 V, depending on the layer, so only the mean of many is a prediction. A state's shares are as the DFT code divides it among the atoms, and another division would give other shares.", "zero_of_the_shifts": "The blank only adds HfO₂ to HfO₂, which should shift nothing, yet its vacuum step lies 0.26 ± 0.05 V from that of the stack with no layer, for an unknown cause. So the zero of these shifts is unsure by about that much, and those from the blank were mostly more negative than the measured ones.", "threshold_shift_of_all_cells_V": {"mean": -1.152, "standard_error": 0.093, "cells": 126, "mean_from_the_stack_with_no_layer": -0.889}, "r2SCAN": {"vacuum_step_hafnia_less_silica_eV": -1.203, "slab_gap_eV": 4.058, "highest_filled_state_shares": {"Si": 0.04, "O": 0.94, "Hf": 0.0, "Ba": 0.02, "Ge": 0.0}, "lowest_empty_state_shares": {"Si": 0.0, "O": 0.39, "Hf": 0.61, "Ba": 0.0, "Ge": 0.0}, "threshold_shift_V": -0.397, "largest_force_left_eV_per_angstrom": 0.098, "dopants": {"Ba": {"effective_coordination_number": 5.0, "oxygen_bond_angstrom": 2.675, "share_of_its_oxygens_on_Si": 0.65, "share_of_its_oxygens_on_Hf": 0.38}, "Ge": {"effective_coordination_number": 3.92, "oxygen_bond_angstrom": 1.755, "share_of_its_oxygens_on_Si": 0.12, "share_of_its_oxygens_on_Hf": 0.88}}, "Si_O_Si_bridges": 43, "oxygens_on_one_Si": 10, "O_O_bonds": 0}, "structure_from_the_learned_potentials": {"cell_angstrom": [10.5, 10.5, 29.0], "elements": "Si Si Si Si O Si O O O O O O O O Si O Si O O O O Si Si O Si O Si Si O Si O Si O O Si O O Si Si O Si O O O Si O Si O O O O O O O O Si O O O Si O O O O O O Si O O O Si O O O O Hf Hf Hf O O Hf O Hf O Hf O O Hf O O Hf Hf O O Hf Hf O O Hf Hf O O O O Hf O O Hf O Hf O O Hf O O O O O O O Hf O O O O Hf Hf O O O O O Hf Hf O O O O O O O O Hf Hf O O O Ba Ba Ba Ge O Ba Ge Ba O O O Ba O O O", "tags": "101101010100101010011001100100000010100100011100110111110010110101011110122222222111122111122121111111221112212121212212111211212211122212122222111111111111111111", "positions_angstrom": [[9.337, 0.095, 13.629], [0.029, 0.477, 6.005], [5.619, 1.324, 10.701], [1.27, 0.993, 9.576], [0.359, 4.674, 5.366], [9.812, 3.317, 10.522], [9.82, 3.483, 7.388], [7.247, 1.25, 10.964], [0.684, 6.24, 7.576], [6.976, 9.18, 11.521], [0.181, 1.954, 5.354], [3.672, 9.9, 7.658], [2.714, 9.986, 13.26], [10.15, 7.222, 5.377], [4.532, 3.902, 9.321], [7.643, 7.976, 5.455], [10.425, 5.872, 8.972], [6.54, 6.491, 7.253], [8.519, 3.264, 5.085], [5.275, 0.203, 9.537], [1.033, 2.62, 19.646], [5.299, 6.483, 8.265], [2.772, 0.63, 7.056], [0.384, 0.526, 13.914], [7.976, 10.308, 11.042], [7.267, 3.893, 7.308], [9.726, 9.904, 8.526], [0.531, 7.272, 11.655], [4.418, 3.445, 7.757], [9.18, 8.419, 5.882], [9.658, 9.838, 5.206], [4.358, 3.107, 6.186], [4.987, 6.878, 5.174], [2.139, 1.494, 8.284], [8.661, 7.534, 13.799], [1.559, 10.446, 6.214], [4.944, 1.171, 12.13], [0.732, 6.16, 5.946], [6.57, 6.749, 5.665], [5.167, 8.001, 8.942], [3.713, 6.039, 5.837], [9.44, 8.628, 7.501], [3.912, 6.239, 7.441], [1.48, 6.242, 12.37], [4.353, 9.439, 9.144], [1.122, 8.788, 11.693], [8.556, 4.02, 8.262], [9.779, 0.637, 7.45], [5.466, 2.807, 10.068], [0.026, 7.062, 10.073], [2.232, 6.563, 5.444], [0.119, 2.001, 10.0], [5.5, 5.333, 9.374], [8.931, 9.107, 14.254], [8.403, 3.314, 9.68], [1.752, 10.496, 14.574], [7.074, 5.351, 5.014], [8.817, 5.601, 8.585], [0.261, 4.518, 9.81], [9.993, 3.36, 5.777], [9.671, 3.502, 12.061], [2.089, 0.77, 10.981], [3.708, 4.437, 5.489], [0.676, 10.004, 9.231], [3.584, 1.677, 6.097], [9.581, 7.31, 12.448], [7.146, 3.866, 5.683], [3.189, 4.18, 10.048], [3.451, 9.16, 10.53], [8.534, 9.882, 9.57], [2.373, 9.789, 11.618], [5.812, 2.971, 5.453], [2.51, 0.283, 18.069], [0.771, 6.645, 23.933], [7.775, 6.644, 23.926], [4.274, 0.026, 22.455], [6.024, 2.69, 23.556], [7.774, 0.028, 22.457], [6.024, 4.161, 22.163], [9.526, 6.689, 21.97], [9.523, 2.69, 23.562], [5.413, 5.949, 18.148], [4.344, 0.828, 16.634], [10.09, 0.337, 18.1], [1.024, 9.3, 17.764], [6.025, 6.688, 21.97], [9.525, 4.161, 22.171], [2.553, 1.2, 19.847], [0.94, 3.558, 16.787], [4.294, 5.45, 20.354], [9.744, 1.344, 19.753], [7.774, 5.275, 22.452], [7.77, 3.838, 23.983], [9.749, 8.228, 17.498], [0.774, 5.277, 22.458], [8.386, 6.822, 16.879], [4.018, 2.643, 19.739], [2.539, 7.771, 17.745], [9.693, 7.104, 19.822], [5.85, 1.438, 19.841], [2.5, 1.29, 15.317], [2.55, 4.067, 14.527], [2.521, 1.441, 21.973], [2.523, 9.414, 22.172], [0.608, 4.279, 18.644], [0.901, 8.144, 19.647], [0.742, 5.584, 20.329], [0.772, 0.028, 22.458], [6.026, 1.438, 21.972], [4.606, 7.672, 16.971], [2.52, 6.692, 21.974], [9.168, 3.202, 18.946], [4.274, 5.276, 22.454], [7.175, 7.154, 13.404], [4.276, 6.642, 23.928], [6.291, 3.299, 18.941], [9.523, 9.412, 22.166], [4.275, 3.835, 23.981], [4.299, 0.218, 20.403], [6.025, 9.41, 22.166], [4.34, 4.261, 18.6], [7.79, 0.718, 20.15], [7.668, 5.306, 20.206], [0.773, 1.395, 23.933], [2.503, 5.172, 18.454], [6.005, 6.887, 19.871], [2.524, 2.69, 23.558], [7.677, 4.925, 17.161], [7.772, 9.086, 23.983], [0.771, 9.088, 23.984], [7.796, 7.768, 19.489], [4.094, 6.722, 15.479], [2.612, 6.906, 19.664], [2.523, 7.94, 23.56], [4.274, 9.085, 23.982], [0.774, 3.838, 23.986], [4.384, 7.964, 19.574], [7.774, 1.395, 23.932], [3.734, 2.973, 16.988], [4.273, 1.393, 23.927], [2.524, 4.162, 22.169], [9.523, 1.441, 21.976], [6.024, 7.938, 23.556], [9.523, 7.939, 23.556], [9.207, 6.664, 15.071], [9.743, 5.807, 18.3], [5.72, 0.642, 18.054], [7.429, 6.839, 10.856], [7.885, 10.379, 16.775], [6.74, 2.76, 13.563], [7.767, 4.257, 18.756], [4.342, 9.45, 16.113], [1.679, 6.504, 15.037], [2.341, 3.073, 15.872], [1.998, 3.644, 12.09], [0.81, 0.197, 20.413], [1.4, 9.389, 15.692], [9.257, 0.009, 12.014], [5.483, 9.415, 13.67], [6.748, 7.915, 16.707], [5.59, 1.23, 15.239], [8.319, 1.068, 14.358]]}, "structure_after_r2SCAN": {"cell_angstrom": [10.5, 10.5, 29.0], "elements": "Si Si Si Si O Si O O O O O O O O Si O Si O O O O Si Si O Si O Si Si O Si O Si O O Si O O Si Si O Si O O O Si O Si O O O O O O O O Si O O O Si O O O O O O Si O O O Si O O O O Hf Hf Hf O O Hf O Hf O Hf O O Hf O O Hf Hf O O Hf Hf O O Hf Hf O O O O Hf O O Hf O Hf O O Hf O O O O O O O Hf O O O O Hf Hf O O O O O Hf Hf O O O O O O O O Hf Hf O O O Ba Ba Ba Ge O Ba Ge Ba O O O Ba O O O", "tags": "101101010100101010011001100100000010100100011100110111110010110101011110122222222111122111122121111111221112212121212212111211212211122212122222111111111111111111", "positions_angstrom": [[9.658, 0.066, 13.557], [0.029, 0.477, 6.005], [5.675, 1.315, 10.664], [1.298, 0.964, 9.585], [0.359, 4.674, 5.366], [9.833, 3.306, 10.514], [9.82, 3.483, 7.388], [7.286, 1.188, 11.06], [0.684, 6.24, 7.576], [7.159, 9.073, 11.512], [0.181, 1.954, 5.354], [3.672, 9.9, 7.658], [2.988, 9.816, 13.154], [10.15, 7.222, 5.377], [4.61, 3.865, 9.318], [7.643, 7.976, 5.455], [10.438, 5.857, 8.959], [6.54, 6.491, 7.253], [8.519, 3.264, 5.085], [5.385, 0.197, 9.475], [1.614, 2.394, 19.486], [5.299, 6.483, 8.265], [2.772, 0.63, 7.056], [0.744, 0.398, 13.782], [8.076, 10.274, 11.056], [7.267, 3.893, 7.308], [9.726, 9.904, 8.526], [0.7, 7.216, 11.592], [4.418, 3.445, 7.757], [9.18, 8.419, 5.882], [9.658, 9.838, 5.206], [4.358, 3.107, 6.186], [4.987, 6.878, 5.174], [2.139, 1.494, 8.284], [8.957, 7.489, 13.793], [1.559, 10.446, 6.214], [4.906, 1.172, 12.03], [0.732, 6.16, 5.946], [6.57, 6.749, 5.665], [5.232, 8.012, 8.886], [3.713, 6.039, 5.837], [9.44, 8.628, 7.501], [3.912, 6.239, 7.441], [1.675, 6.174, 12.262], [4.444, 9.446, 9.084], [1.271, 8.736, 11.64], [8.556, 4.02, 8.262], [9.779, 0.637, 7.45], [5.627, 2.794, 9.988], [0.123, 7.046, 10.035], [2.232, 6.563, 5.444], [0.186, 1.995, 10.064], [5.508, 5.331, 9.372], [9.235, 9.084, 14.176], [8.434, 3.273, 9.662], [2.097, 10.356, 14.471], [7.074, 5.351, 5.014], [8.817, 5.601, 8.585], [0.267, 4.504, 9.803], [9.993, 3.36, 5.777], [9.627, 3.506, 12.049], [2.17, 0.705, 10.945], [3.708, 4.437, 5.489], [0.675, 9.994, 9.23], [3.584, 1.677, 6.097], [9.77, 7.24, 12.391], [7.146, 3.866, 5.683], [3.279, 4.054, 10.095], [3.572, 9.121, 10.456], [8.527, 9.949, 9.537], [2.527, 9.73, 11.553], [5.812, 2.971, 5.453], [3.084, 0.098, 17.887], [1.396, 6.398, 23.72], [8.4, 6.398, 23.713], [4.899, -0.221, 22.242], [6.648, 2.444, 23.343], [8.399, -0.219, 22.244], [6.649, 3.914, 21.95], [10.151, 6.443, 21.757], [10.148, 2.443, 23.349], [5.867, 5.775, 17.885], [4.844, 0.644, 16.479], [10.677, 0.143, 17.891], [1.598, 9.116, 17.684], [6.65, 6.442, 21.757], [10.149, 3.915, 21.958], [3.158, 0.994, 19.667], [1.454, 3.314, 16.609], [4.934, 5.181, 20.137], [10.346, 1.118, 19.553], [8.399, 5.029, 22.24], [8.395, 3.591, 23.77], [10.363, 7.981, 17.52], [1.399, 5.031, 22.245], [8.85, 6.707, 16.872], [4.613, 2.422, 19.52], [3.143, 7.521, 17.56], [10.343, 6.867, 19.591], [6.448, 1.229, 19.637], [2.924, 1.121, 15.16], [3.023, 3.942, 14.359], [3.145, 1.195, 21.76], [3.148, 9.167, 21.959], [1.193, 4.037, 18.458], [1.562, 7.908, 19.517], [1.354, 5.36, 20.124], [1.397, -0.219, 22.245], [6.65, 1.192, 21.76], [5.124, 7.443, 16.67], [3.145, 6.446, 21.762], [9.751, 2.954, 18.732], [4.899, 5.03, 22.241], [7.462, 7.084, 13.462], [4.9, 6.396, 23.715], [6.884, 3.087, 18.728], [10.148, 9.166, 21.954], [4.9, 3.589, 23.768], [4.912, 0.006, 20.19], [6.65, 9.164, 21.953], [4.918, 4.021, 18.362], [8.392, 0.481, 19.923], [8.266, 5.038, 20.041], [1.398, 1.149, 23.72], [3.085, 4.91, 18.261], [6.546, 6.63, 19.656], [3.148, 2.443, 23.345], [8.191, 4.794, 17.036], [8.397, 8.84, 23.77], [1.396, 8.841, 23.771], [8.37, 7.397, 19.129], [4.586, 6.699, 15.064], [3.227, 6.657, 19.475], [3.147, 7.694, 23.347], [4.899, 8.838, 23.769], [1.399, 3.592, 23.773], [4.96, 7.744, 19.527], [8.399, 1.149, 23.719], [4.276, 2.795, 16.748], [4.898, 1.147, 23.714], [3.149, 3.916, 21.956], [10.148, 1.194, 21.763], [6.649, 7.692, 23.343], [10.148, 7.693, 23.343], [9.636, 6.67, 15.027], [10.337, 5.536, 18.106], [6.274, 0.487, 17.84], [7.548, 6.698, 10.936], [8.407, 10.264, 16.616], [7.085, 2.656, 13.467], [8.371, 4.033, 18.578], [4.782, 9.269, 16.016], [2.089, 6.387, 14.901], [2.847, 2.892, 15.67], [2.059, 3.51, 12.072], [1.422, -0.058, 20.179], [1.799, 9.237, 15.588], [9.405, 0.014, 11.959], [5.644, 9.184, 13.562], [7.232, 7.791, 16.541], [6.014, 0.964, 15.013], [8.801, 1.112, 14.369]]}, "run_times": ["melt and quench of 2 cells with the learned potential PET-MAD, 64 runs (162 atoms): 2,371 to 5,927 s each on 4 vCPUs (AMD EPYC, Intel Xeon).", "r²SCAN relaxation, 126 runs (162 atoms): 121 to 983 s each on 16 vCPUs (AMD EPYC, Intel Xeon).", "HSE06 single point, 4 runs (162 atoms): 377 to 1,024 s each on 16 vCPUs (AMD EPYC, Intel Xeon).", "r²SCAN relaxation (162 atoms): 635 s on 16 vCPUs (AMD EPYC)."]}